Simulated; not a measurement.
{"formula": "Sc3Co", "space_group": "Immm", "property": "plasma frequency and Fermi velocity", "method": {"name": "r²SCAN", "program": "The DFT code and BoltzTraP2 26.3.1", "known_error": "In our tests on 28 metals, its plasma frequencies missed the measured ones by 13% in the median and were mostly too high, most of all in the magnets Fe and FeSn, at 1.7 and 2.6 times the measured."}, "notes": ["BoltzTraP2 interpolated the bands from 408 irreducible k-points. The sums over the Fermi surface are at 300 K, without spin–orbit coupling. The plasma frequency is Drude's, unscreened. All electrons are taken to have one mean free path λ, which isn't calculated. Correlations that make electrons heavier are left out.", "These are the figures of the magnetic order that is given, and can change much with that order.", "The remaining notes are on the crystal's structure and ground state.", "r²SCAN puts the magnetic metals Cr, Fe and Co too low in energy beside many of their compounds, so one that has been made can seem unstable, most of all where that element is among its competing phases.", "r²SCAN can give a metal moments that are too large, or that the real one lacks, and can choose the wrong order."], "structure": {"cell": {"a": 3.301, "b": 4.866, "c": 9.939}, "sites": [["Sc", "2a", 0, 0, 0], ["Sc", "4j", 0.5, 0, 0.2988], ["Co", "2c", 0.5, 0.5, 0]], "relaxed_in": "r²SCAN", "starting_structure": "a calculated one from the Alexandria database"}, "values": {"plasma_frequency_eV": 3.59, "rms_fermi_velocity_1e5_m_per_s": 3.34, "resistivity_times_mean_free_path_1e-16_ohm_m2": 13.2, "lowest_plasma_frequency_eV": 3.1, "highest_plasma_frequency_eV": 3.82, "resistivity_times_mean_free_path_along_best_axis_1e-16_ohm_m2": 10.9, "resistivity_times_mean_free_path_along_worst_axis_1e-16_ohm_m2": 18.0, "spin_polarisation_of_current_percent": 12}, "ground_state": {"method": "r²SCAN", "program": "dft", "energy_above_hull_meV_per_atom": 35, "magnetic_order": "ferrimagnetic"}, "notes_on_the_results": {"notes": ["The plasma frequency is 3.82 eV along b, 3.81 along a and 3.10 along c, with a root mean square of 3.59.", "The resistivity times λ is 10.9 × 10⁻¹⁶ Ω m² along b, 12.6 along a and 18.0 along c, with a harmonic mean of 13.2.", "The mean plasma frequency is 2.69 eV for the majority spin and 2.38 eV for the minority spin, which add in squares. In these sums the two spins have 0.51 and 0.38 states per eV and atom, with root-mean-square velocities of 3.31 and 3.38 × 10⁵ m/s. With one relaxation time, the current's spin polarisation is 12%, in favour of the majority spin.", "The remaining notes are on the crystal's structure and ground state.", "Another structure of this formula, one built by analogy with a form of Y₃Co, in space group P2_12_12_1, lies 19 meV per atom below the crystal.", "Another structure of this formula, in space group Pnma, lies 16 meV per atom below the crystal."]}, "run_times": {"this_property": ["r²SCAN single point with band energies, 3 runs (4 atoms, 3,840 k-points, spin-polarised): from 28 s (bands at 320 k-points) to 93 s (bands at 408 k-points) on 16 vCPUs (Intel Xeon), summing to 2.5 min.", "BoltzTraP2, band interpolation and Boltzmann transport, 2 runs (4 atoms, 8 bands): 5 s (159 irreducible k-points) and 8 s (408 irreducible k-points) on 4 vCPUs (AMD EPYC).", "Together these used 41 vCPU-minutes."]}}